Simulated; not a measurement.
{"formula": "Ba2BiO4", "space_group": "P1", "property": "point defect", "of": {"defect": "N on O's site", "site": ["O", "1a", 0.6593, 0.6765, 0.8617]}, "method": {"name": "HSE06 supercell at one k-point, with the atoms held where r²SCAN left them after a search in PBEsol, and corrected for its size", "program": "VASP 6.6.1, with our DFT code for the band gap and the permittivities, and pydefect 0.10.1 for the correction", "known_error": "Only two deep acceptors' levels were checked, which were 0.06 and 0.13 eV deeper than measured."}, "notes": ["Only the nearest neighbours are listed, so longer bonds may be left out."], "caution": "Some of these results are doubtful; see the notes after them.", "structure": {"cell": {"a": 6.223, "b": 6.202, "c": 14.113, "alpha": 102.58, "beta": 102.72, "gamma": 90.15}, "sites": [["Ba", "1a", 0, 0, 0], ["Ba", "1a", 0.0765, 0.5949, 0.2049], ["Ba", "1a", 0.2571, 0.7192, 0.4988], ["Ba", "1a", 0.3608, 0.33, 0.7046], ["Ba", "1a", 0.4715, 0.4784, 0.9981], ["Ba", "1a", 0.6008, 0.0655, 0.2035], ["Ba", "1a", 0.7262, 0.2461, 0.4979], ["Ba", "1a", 0.8286, 0.8477, 0.7054], ["Bi", "1a", 0.1631, 0.1576, 0.3516], ["Bi", "1a", 0.413, 0.9102, 0.8515], ["Bi", "1a", 0.6667, 0.6575, 0.3515], ["Bi", "1a", 0.916, 0.408, 0.8518], ["O", "1a", 0.0535, 0.4441, 0.023], ["O", "1a", 0.0491, 0.0437, 0.1922], ["O", "1a", 0.1678, 0.1463, 0.8376], ["O", "1a", 0.1688, 0.6629, 0.84], ["O", "1a", 0.2688, 0.275, 0.5112], ["O", "1a", 0.3658, 0.8406, 0.6916], ["O", "1a", 0.3941, 0.3863, 0.3307], ["O", "1a", 0.4061, 0.9184, 0.3534], ["O", "1a", 0.4531, -0.003, 0.0111], ["O", "1a", 0.63, 0.6256, 0.1806], ["O", "1a", 0.6601, 0.1586, 0.8648], ["O", "1a", 0.6593, 0.6765, 0.8617], ["O", "1a", 0.7124, 0.6956, 0.5205], ["O", "1a", 0.7844, 0.2838, 0.683], ["O", "1a", 0.9218, 0.398, 0.3492], ["O", "1a", 0.9362, 0.9281, 0.3752]], "relaxed_in": "r²SCAN", "starting_structure": "a guess, made by putting other elements into another crystal's structure, and relaxing or resizing it with learned potentials"}, "values": {"host_band_gap_eV": 0.66, "stable_charges": [0, -1], "transition_levels": [{"charges": "0/-1", "above_valence_band_eV": null, "below_conduction_band_eV": null}]}, "ground_state": {"method": "r²SCAN", "program": "our DFT code", "energy_above_hull_meV_per_atom": 0, "magnetic_order": "none"}, "notes_on_the_results": {"notes": ["Charges from +1 to −1 were calculated, in a supercell of 112 atoms whose images lie 12.4 Å apart. There, at one mean-value k-point, away from Γ, VASP relaxed eight defect structures with PBEsol, and then, with r²SCAN, the best at each charge that the defect held. A relaxation stops, often at its first step in the second functional, once it is predicted to gain under 4 meV more in the first or 8 meV in the second, and that gain is counted. One that runs out of steps may have up to 50 meV left. The size correction (after Kumagai and Oba) uses a static permittivity of 20 to 31 by axis. Of three sites it is on the one that is lowest at a charge of −1, by 0.17 and 0.34 eV in PBEsol. Its other charges were started only there, and on another site its levels may differ. Of the 16 sites that O has, only three were calculated.", "VASP then ran HSE06 on two of the defect's structures and on the perfect cell, with the atoms held. Those are the states that were stable in r²SCAN or might become so, and the hybrid hasn't tested any other charge. The valence-band top is the perfect cell's highest level, moved by r²SCAN's step from its k-point to the true top, and the gap of 0.7 eV is HSE06's by our DFT code. These values leave out spin–orbit coupling, which narrows the ground state's gap by 0.06 eV.", "A carrier that is widely spread in r²SCAN isn't shown to be localised in the hybrid. In so small a cell its exchange with itself and the size correction then make its level too deep, so that isn't settled. In our tests such acceptors came out 0.15 to 0.35 eV deeper than measured.", "As the Fermi level rises through the gap, the defect's charge goes from 0 to −1. (0/−1) isn't settled, and came out 0.13 eV above the valence-band top and 0.54 eV below the conduction-band bottom. No positive state was found to be stable in the gap.", "Counting from the valence-band top, the study from r²SCAN's energies, in the same gap, has (0/−1) not settled.", "At a charge of −1, it has 2 Bi at 2.13 to 2.19 Å, where O had 2 Bi at 2.12 to 2.31 Å. At a charge of 0, with one unpaired electron, it has 2 Bi at 2.16 Å, where O had 2 Bi at 2.12 to 2.31 Å.", "Not every starting structure settled in the search for a distortion that traps a hole at a charge of −1, so a lower state at a charge of 0 may have been missed.", "The remaining notes are on the crystal's structure and ground state.", "In r²SCAN, a gap as narrow as this crystal's is often half the real one, or less."]}, "run_times": {"this_property": ["Our DFT code, r²SCAN single point (28 atoms, 24 k-points): 12 s on 16 vCPUs (AMD EPYC).", "Our DFT code, HSE06 single point with band energies (28 atoms, 32 k-points, bands at 4 k-points): 8.2 min on 32 vCPUs (AMD EPYC).", "Our DFT code, r²SCAN single point with band energies (28 atoms, 50 k-points, bands at 4 k-points): 29 s on 16 vCPUs (AMD EPYC).", "Our DFT code, r²SCAN DFPT Γ-point phonons, permittivity and Born charges with their ground state (28 atoms, 50 k-points, 147-point k-mesh for the density and further k-points of its own for the field's response): 24 min on 16 vCPUs (AMD EPYC).", "pydefect, finite-size charge corrections, 8 runs: 2 to 3 s each on 4 vCPUs (AMD EPYC), summing to 23 s.", "Its runs, timed or not, include those on the perfect crystal, and the semilocal search for the defect's structures."]}}